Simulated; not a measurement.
{"material": "amorphous As₃₄Sb₈Te₅₈", "nominal_atomic_percent": {"As": 34.0, "Sb": 8.0, "Te": 58.0}, "how_its_cells_were_made": "A learned potential (a NEP) cooled 6 melts of about 100 atoms (starting temperature 1200 K) at 0.7 to 2.1 K/ps, under 0.3 GPa, and another, PET-MAD, annealed them. VASP, in r²SCAN+rVV10 without spin, then relaxed each glass's atoms and volume at 0 K. The melts were cooled under a load, which was chosen to bring six trial glasses near their measured densities. So fast a quench leaves more disorder than a real glass has, and the composition may really crystallise or unmix.", "cell": "Number 5 of 6. One cell's values scatter about the glass's.", "atoms_in_the_cell": {"As": 34, "Sb": 8, "Te": 58}, "structure": {"method": "A learned potential's quench, last relaxed in r²SCAN+rVV10 by our DFT code.", "cubic_cell_side_angstrom": 14.866, "positions_angstrom": {"As": [[3.21, 4.78, 5.88], [10.78, 5.36, 13.44], [2.18, 7.24, 13.35], [12.79, 4.78, 14.81], [1.15, 6.22, 5.68], [6.11, 3.11, 5.83], [11.3, 0.44, 6.62], [1.7, 3.56, 7.42], [13.81, 12.57, 1.13], [5.89, 14.35, 3.7], [11.56, 8.44, 6.96], [4.45, 11.66, 5.66], [13.62, 11.17, 9.55], [9.69, 13.7, 10.39], [6.81, 11.74, 8.41], [11.83, 4.27, 11.37], [6.86, 8.26, 3.1], [3.92, 5.58, 10.44], [10.25, 11.55, 11.49], [11.23, 10.36, 9.47], [3.89, 11.11, 12.05], [14.07, 6.91, 0.09], [2.99, 3.84, 3.6], [6.0, 5.5, 13.49], [10.11, 11.87, 7.85], [12.14, 13.02, 6.96], [12.8, 13.48, 9.29], [5.25, 2.79, 3.52], [2.86, 3.34, 12.83], [1.8, 0.26, 0.29], [6.79, 4.58, 2.74], [2.76, 11.05, 14.29], [5.1, 3.88, 11.78], [11.52, 7.48, 12.46]], "Sb": [[4.04, 8.74, 8.56], [8.6, 0.35, 7.23], [12.2, 8.83, 0.56], [12.79, 0.67, 0.58], [11.59, 2.25, 9.47], [10.29, 4.02, 6.17], [7.88, 11.13, 1.25], [5.72, 14.03, 14.36]], "Te": [[7.03, 3.63, 0.25], [8.83, 2.71, 8.85], [4.25, 12.32, 8.21], [12.84, 7.65, 4.83], [1.0, 13.53, 6.77], [8.45, 6.0, 5.25], [10.6, 12.48, 3.78], [14.45, 10.05, 1.71], [14.34, 13.54, 3.53], [3.39, 1.96, 8.65], [1.11, 7.46, 7.94], [1.35, 4.74, 10.93], [1.41, 14.55, 12.55], [9.67, 0.49, 12.54], [0.2, 14.73, 9.11], [12.47, 12.2, 12.77], [7.93, 5.65, 11.57], [5.14, 0.85, 6.83], [5.31, 6.18, 8.34], [3.63, 8.69, 0.26], [4.0, 1.73, 0.28], [1.74, 11.97, 3.69], [13.0, 0.16, 12.61], [6.96, 12.4, 5.2], [8.26, 1.87, 4.83], [7.63, 14.27, 1.74], [0.27, 10.8, 7.31], [0.09, 2.28, 5.76], [14.02, 3.42, 12.55], [0.2, 2.36, 0.71], [12.42, 6.44, 10.07], [10.4, 2.18, 0.57], [7.02, 1.14, 12.7], [0.51, 10.2, 13.23], [7.06, 13.63, 10.25], [9.03, 8.15, 11.91], [1.62, 10.8, 10.71], [6.82, 9.36, 9.41], [5.35, 10.38, 2.43], [10.66, 4.79, 1.94], [3.77, 13.36, 2.26], [10.78, 7.86, 2.88], [4.51, 9.02, 5.73], [7.22, 11.66, 13.47], [1.89, 7.91, 3.76], [8.14, 8.11, 0.78], [13.02, 4.02, 7.92], [0.01, 6.15, 2.47], [3.02, 5.12, 14.75], [11.16, 12.33, 1.07], [9.69, 10.0, 6.03], [4.32, 7.74, 11.87], [11.22, 0.39, 3.97], [9.75, 6.61, 7.7], [2.08, 1.43, 4.03], [4.99, 6.44, 2.79], [3.97, 13.76, 11.76], [12.28, 3.85, 3.99]]}}, "density": {"method": "The volume that VASP's r²SCAN+rVV10 gave after the learned potential's quench.", "known_error": "It was about 4% under the measured density in 32 chalcogenide glasses and films.", "g_per_cm3": 5.52}, "thermal_conductivity": {"method": "Calculated by the harmonic theory of Allen and Feldman, in r²SCAN+rVV10 without spin, by our plane-wave PAW DFT code. That relaxed the cell's atoms again at its volume, to 0.003 eV/Å, and found its force constants by perturbation theory, at 300 eV and Γ. They were interpolated to 4×4×4 wavevectors. The long-ranged forces of the Born charges are left out in this cell, where the filled and empty levels at that k-point, which may be a defect's, lie within 0.5 eV, and the levels there are smeared by 0.05 eV. A mode's diffusivity sums its couplings to the others by the heat flux, and we gave that sum's delta function a Gaussian's standard deviation of 0.29 meV, which is four spacings of the lower half of the modes. The modes have Bose–Einstein statistics, and the structure is frozen at every temperature. Anharmonicity, the long free paths of sound waves, any electrons' heat and a film's interfaces are left out.", "known_error": "It usually reads low, and it failed its check on changes. For about 35 chalcogenide glasses and films at room temperature, it gave a median of about 0.75 of the measured value, and 0.6 to 1.15 for eight in ten. Most bulk selenides read about 0.7, as did Ge₂Sb₂Te₅, the best-measured film, while one laboratory's films and two Te-rich glasses mostly read high. It followed the changes among bulk Ge–Ga–Se glasses, but among like tellurides it did worse than assuming none. Other temperatures are unchecked, and many such glasses soften or crystallise below 600 K.", "cautions": ["Some of these results are doubtful; see the notes after them."], "at_300_k_w_per_m_k": 0.131, "along_x_y_and_z_at_300_k_w_per_m_k": [0.138, 0.124, 0.133], "by_temperature_w_per_m_k": {"100 K": 0.124, "150 K": 0.129, "200 K": 0.13, "250 K": 0.131, "300 K": 0.131, "400 K": 0.132, "500 K": 0.132, "600 K": 0.132}, "notes_on_the_results": {"cautions": ["In this cell, some interpolated modes away from Γ are imaginary, and are left out."]}}, "notes_on_the_results": {"remarks": ["1 of the 6 melts showed Bragg peaks at first, and ended amorphous only when cooled again, faster."]}, "run_times": ["r²SCAN+rVV10 relaxation, perturbation theory and Allen–Feldman sums in our DFT code (100 atoms): 2,702 s on 16 vCPUs (AMD EPYC)."]}